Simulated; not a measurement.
{"formula": "MgAuZn11", "space_group": "C2/m", "property": "plasma frequency and Fermi velocity", "method": {"name": "r²SCAN", "program": "The DFT code and BoltzTraP2 26.3.1", "known_error": "In our tests on 28 metals, its plasma frequencies missed the measured ones by 13% in the median and were mostly too high, most of all in the magnets Fe and FeSn, at 1.7 and 2.6 times the measured."}, "notes": ["BoltzTraP2 interpolated the bands from 2390 irreducible k-points. The sums over the Fermi surface are at 300 K, without spin–orbit coupling. The plasma frequency is Drude's, unscreened. All electrons are taken to have one mean free path λ, which isn't calculated. Correlations that make electrons heavier are left out."], "structure": {"cell": {"a": 5.299, "b": 12.519, "c": 6.597, "beta": 113.67}, "sites": [["Mg", "2a", 0, 0, 0], ["Au", "2c", 0, 0, 0.5], ["Zn", "2d", 0, 0.5, 0.5], ["Zn", "4e", 0.25, 0.25, 0], ["Zn", "8j", 0.0995, 0.3871, 0.2163], ["Zn", "8j", 0.1871, 0.1761, 0.3518]], "relaxed_in": "r²SCAN", "starting_structure": "a calculated one from the Alexandria database"}, "values": {"plasma_frequency_eV": 6.4, "rms_fermi_velocity_1e5_m_per_s": 9.29, "resistivity_times_mean_free_path_1e-16_ohm_m2": 12.1, "lowest_plasma_frequency_eV": 5.91, "highest_plasma_frequency_eV": 6.91, "resistivity_times_mean_free_path_along_best_axis_1e-16_ohm_m2": 11.0, "resistivity_times_mean_free_path_along_worst_axis_1e-16_ohm_m2": 13.0}, "ground_state": {"method": "r²SCAN", "program": "dft", "energy_above_hull_meV_per_atom": 52, "magnetic_order": "none"}, "notes_on_the_results": {"notes": ["The plasma frequency is 6.91 eV along a, 6.34 along b and 5.91 normal to the ab plane, with a root mean square of 6.40. On their own k-mesh, these sums have 0.28 states per eV and atom at the Fermi level.", "The resistivity times λ is 11.0 × 10⁻¹⁶ Ω m² along a, 12.4 along b and 13.0 normal to the ab plane, with a harmonic mean of 12.1."]}, "run_times": {"this_property": ["r²SCAN single point with band energies, 8 runs (13 atoms, 240 k-points): from 8 s (bands at 125 k-points) to 1.7 min (bands at 1,195 k-points) on 16 vCPUs, summing to 5.3 min.", "BoltzTraP2, band interpolation and Boltzmann transport, 4 runs (13 atoms, 7 bands): from 16 s (826 irreducible k-points) to 43 s (2,390 irreducible k-points) on 4 vCPUs (AMD EPYC), summing to 98 s.", "Together these used 92 vCPU-minutes."]}}